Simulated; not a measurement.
{"step": "CH2C(O)O* → CHC(O)O* + H*", "face": "Ir(211)", "about": "Part of a network of reactions for the thermal atomic layer deposition of Ir on itself. The slab was cut from the crystal at rev-vdW-DF2's lattice (a = 3.859 Å), and is 8.5 Å thick, with its lowest 50% of atoms held. It has (111) terraces three atoms wide, between (100) steps. In rev-vdW-DF2's tests of this slab with Cl, CO and an adatom, a finer k-mesh than the energies' moved an energy of adsorption by up to 0.008 eV (0.4%), a wider cell (where the site was the same) by 0.009 eV (0.5%), and more held layers by 0.02 eV (1.2%), where the percentages are of those energies' mean size.", "method": "Plane-wave PAW DFT in our DFT code. rev-vdW-DF2 made the structures and vibrations, from starts that learned potentials proposed, and r²SCAN+rVV10, optB88-vdW and RPBE are single points on those structures. optB88-vdW is close kin to rev-vdW-DF2, so their agreement shows little, and RPBE has no dispersion, so it binds large fragments too weakly. A star marks what is adsorbed. Each fragment is alone in its cell on a clean face, where a film that grows is crowded and rough. Energies are electronic, with no zero-point energy unless they say so. The slab is Ir72, with its lowest 36 atoms held, in a cell of 1.09 nm² by 25 Å, with a dipole correction. Its k-mesh is 2×2 shifted for structures and 3×3 shifted for energies, which are extrapolated from a Gaussian smearing of 0.2 eV. Each energy had a search for lower electronic states. rev-vdW-DF2's also tested for a magnet, and the other methods have spin only where it found one. Wavenumbers are with the slab held still, so by the reduced mass the stretch of a bond to one of its atoms is too low, by up to about half where that atom is much the lighter. Reactants and products are each at their lowest found, and apart, from runs that aren't among those timed here. Atoms count as bonded within 1.22 times the sum of their covalent radii plus 0.1 Å, and hollows of different stacking aren't told apart.", "search": "The learned potential PET-MAD began 18 scans and 40 guesses with the bonds half made, and refined the lowest, which it also tried at 24 other places. Another learned potential climbed from 32 copies of the lowest tops. DFT tried 3 of the lowest paths, and a lower one may exist. Moves between sites and conformers are taken to be faster than the step. One calculator jumped between all these structures, which is the likely cause of any warning on its trajectory's energy.", "known_errors": ["Against 15 barriers of small molecules on Ru, Rh, Ir and NiAl, derived from measurements (three are those of functionals that match molecular beams, one of them RPBE), the mean absolute error was 0.41 eV (46% of the mean size) in rev-vdW-DF2, 0.50 (55%) in r²SCAN+rVV10, 0.35 (39%) in optB88-vdW and 0.16 (18%) in RPBE. On average rev-vdW-DF2 put the 7 from the gas 0.56 eV (77%) too low, the 5 splittings on the surface 0.29 eV (31%) too low and the 3 recombinations 0.28 eV (22%) too high. In rev-vdW-DF2, 29 differences between them of over 0.2 eV (0.87 on average) were 58% off, and 86% had the right sign. So rev-vdW-DF2 missed our pass mark (0.2 eV and 25%, with differences under 50% off and 85% right in sign). RPBE met it. Trends between faces are barely tested. No measured case had a halogen, a precursor or a large ligand, or was on Mo or a silicide.", "A random 162 steps were searched again on PET-MAD alone, about three times as hard and from another seed. In rev-vdW-DF2 its top was over 0.1 eV lower (about 14% of a typical barrier) in 24, and that much higher in 11. Only 10 of the lower ones were converged saddles that lead to the products, and those were at most 0.5 eV lower.", "As a test of the program alone, VASP made r²SCAN+rVV10 single points on the same structures for 1099 steps of smaller fragments without spin. Its barriers differed from our DFT code's by a mean 0.004 eV (0.6% of their mean size), and by at most 0.03."], "outcome": "The top is a saddle that was converged on DFT's forces, with a negative curvature along its mode. DFT relaxations from its two sides gave the structures before and after it. Those could stop at 0.05 eV/Å, so either may be a shelf and no true minimum.", "top_above_the_reactants_eV": {"rev-vdW-DF2": 0.68, "r²SCAN+rVV10": 0.74, "optB88-vdW": 0.76, "RPBE": 0.35, "range": "0.41 eV, 65% of their mean size (0.08 eV without RPBE)"}, "reaction_energy_eV": {"rev-vdW-DF2": -0.14, "r²SCAN+rVV10": -0.29, "optB88-vdW": -0.01, "RPBE": -0.01, "range": "0.28 eV, 249% of their mean size (0.28 eV without RPBE)", "signs": "too near zero to tell"}, "rates": {"about": "By transition-state theory, at kT/h over the highest in free energy of the top and the two sides, with no tunnelling, diffusion or count of equivalent paths. Where two fragments meet, a constant is per site, and is to be multiplied by both coverages. The adsorbate's atoms vibrate harmonically on a rigid slab, with imaginary modes and those under 50 cm⁻¹ raised to that, which understates the entropy of what is loosely bound.", "°C": [200, 300, 400], "forward": {"rev-vdW-DF2_zero_point_change_to_the_top_eV": -0.16, "rev-vdW-DF2_prefactor_over_the_top_at_300_°C_per_s": "2.9e+13", "log10_rate_constant_per_s": {"rev-vdW-DF2": [7.9, 8.9, 9.7], "r²SCAN+rVV10": [7.2, 8.4, 9.2], "optB88-vdW": [7.0, 8.2, 9.1], "RPBE": [11.3, 11.8, 12.1], "range": [4.3, 3.6, 3.0], "range_without_RPBE": [0.9, 0.7, 0.6]}}, "backward": {"rev-vdW-DF2_zero_point_change_to_the_top_eV": -0.01, "rev-vdW-DF2_prefactor_over_the_top_at_300_°C_per_s": "3.1e+13", "log10_rate_constant_per_s": {"rev-vdW-DF2": [4.9, 6.4, 7.5], "r²SCAN+rVV10": [2.6, 4.5, 5.9], "optB88-vdW": [5.3, 6.8, 7.9], "RPBE": [9.7, 10.4, 10.9], "range": [7.1, 5.9, 5.0], "range_without_RPBE": [2.7, 2.3, 2.0]}}}, "in_rev-vdW-DF2": {"apart": {"CH2C(O)O*": "C to 1 Ir; O to 1 Ir (×2)", "CHC(O)O*": "C to 2 Ir; O to 1 Ir (×2)", "H*": "H to 2 Ir"}, "along_the_path": {"before": {"eV_against_the_top_on_the_structures_mesh": -0.08, "parting_C1–H3_Å": 1.22, "bonded": "C to 2 Ir; H to 1 Ir; O to 1 Ir"}, "top": {"eV_against_the_top_on_the_structures_mesh": 0.0, "parting_C1–H3_Å": 1.5, "bonded": "C to 2 Ir; H to 1 Ir; O to 1 Ir"}, "after": {"eV_against_the_top_on_the_structures_mesh": -0.63, "parting_C1–H3_Å": 2.91, "bonded": "C to 2 Ir; H to 2 Ir; O to 1 Ir"}}, "at_the_top": {"bonds_to_the_slab_Å": {"C1–Ir(s)": [2.06, 2.19], "H3–Ir(s)": [1.67], "O6–Ir(s)": [2.03]}, "own_bonds_Å": {"C1–H2": 1.1, "C1–C4": 1.52, "C4–O5": 1.22, "C4–O6": 1.33}, "bader_charge_e": -0.65, "bader_charges_e": {"C1": -0.27, "H2": 0.09, "H3": 0.02, "C4": 1.57, "O5": -1.07, "O6": -0.99}, "work_function_eV": {"clean": 5.53, "with_it": 6.15}, "d_band_centre_of_the_bonded_atoms_when_clean_eV": -2.03, "largest_move_of_a_slab_atom_Å": 0.09, "wavenumbers_cm-1": "727i 63 126 165 312 319 354 429 620 674 726 852 982 1094 1137 1661 1920 2966", "structure_Å": "C1 0.00 0.00 1.67; H2 0.32 0.70 2.46; H3 1.36 -0.62 1.74; C4 -0.92 -1.09 2.21; O5 -1.16 -1.16 3.40; O6 -1.44 -1.93 1.33; Ir(s) -0.82 1.01 0.06; Ir(s) 1.32 -0.75 0.08; Ir(s) -1.16 -1.57 -0.66"}}, "run_times": ["a search for a fragment's poses with the learned potential PET-MAD (78 atoms): 419 s on 16 vCPUs (AMD EPYC).", "a search for a step's saddles with the learned potential PET-MAD (78 atoms): 1,480 s on 16 vCPUs (Intel Xeon).", "rev-vdW-DF2 search for a saddle and its ends in our DFT code, with the learned potential PET-MAD choosing the steps (78 atoms): 749 s on 16 vCPUs (AMD EPYC).", "rev-vdW-DF2 relaxation of a slab in our DFT code (72 atoms): 37 s on 16 vCPUs (AMD EPYC).", "rev-vdW-DF2 single point on a slab in our DFT code, with a search for lower electronic states, 3 runs (72 to 78 atoms): 23 to 333 s each on 16 vCPUs (AMD EPYC).", "r²SCAN+rVV10 single point on a slab in our DFT code, with a search for lower electronic states, 2 runs (72 to 78 atoms): 120 to 233 s each on 16 vCPUs (AMD EPYC, Intel Xeon).", "optB88-vdW single point on a slab in our DFT code, with a search for lower electronic states, 2 runs (72 to 78 atoms): 48 to 64 s each on 16 vCPUs (AMD EPYC).", "RPBE single point on a slab in our DFT code, with a search for lower electronic states, 2 runs (72 to 78 atoms): 37 to 48 s each on 16 vCPUs (AMD EPYC).", "searches for saddles and their ends with a learned potential, and not DFT (78 atoms): 20 s on one shared H100.", "rev-vdW-DF2 force constants of an adsorbate by finite differences in our DFT code (78 atoms): 2,644 s on 16 vCPUs (Intel Xeon)."]}